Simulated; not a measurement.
{"material": "amorphous SiO₂/largely crystalline HfO₂ with an oxide layer of 75% Ba and 25% Ta", "family": "dipole layers between amorphous silica and largely crystalline hafnia", "design": {"dopant": "Ta", "codopant": "Ba", "share": 75}, "added_cations_1e14_per_cm2": {"Ba": 5.44, "Ta": 1.81}, "method": "Learned potentials made this structure. NEP89 quenched the two films, and PET-MAD relaxed them, and then, with every mass set to 25 u, melted the middle of the stack at 5000 K, held it at 3200 K for 4.5 ps, cooled it to 1400 K in 9 ps and then to 100 K, and relaxed it. r²SCAN at 500 eV (PAW, Γ point, dipole correction) then relaxed it for up to 12 steps, towards 0.12 eV/Å. Atoms tagged 0 stayed where the potentials put them, and those tagged 2 moved as one body. The undoped stacks' and crystalline oxides' values were calculated beforehand in the DFT code, with the same PAW files. A threshold shift is the vacuum step of a blank, which is the same stack with a layer of HfO₂, less this stack's.", "check_against_measurements": "This method missed its check: for six elements, differences between mean shifts were 0.32 V off, where 0.25 was allowed and predicting no change gives 0.44. That supports a large change's direction, and not its size. The other quantities are unchecked. No measured shift was compared for Ba.", "limits": "There is no silicon channel, gate metal or fixed charge, and the layer was put at the interface by hand. The potentials have no explicit long-range electrostatics. PET-MAD's energies favour large dipoles more than r²SCAN's do, so it probably exaggerates differences between layers. The slab's free faces can set its gap. The melt's height is fixed by an assumed volume for each oxide, which the added thickness mostly repeats.", "note": "This is one small glass. Its step scatters from glass to glass by 0.6 to 1.2 V, depending on the layer, so only the mean of many is a prediction. A state's shares are as the DFT code divides it among the atoms, and another division would give other shares.", "zero_of_the_shifts": "The blank only adds HfO₂ to HfO₂, which should shift nothing, yet its vacuum step lies 0.26 ± 0.05 V from that of the stack with no layer, for an unknown cause. So the zero of these shifts is unsure by about that much, and those from the blank were mostly more negative than the measured ones.", "threshold_shift_of_all_cells_V": {"mean": -1.09, "standard_error": 0.079, "cells": 127, "mean_from_the_stack_with_no_layer": -0.825}, "r2SCAN": {"vacuum_step_hafnia_less_silica_eV": -0.359, "slab_gap_eV": 4.067, "highest_filled_state_shares": {"O": 0.96, "Si": 0.0, "Hf": 0.04, "Ba": 0.0, "Ta": 0.0}, "lowest_empty_state_shares": {"O": 0.65, "Si": 0.16, "Hf": 0.1, "Ba": 0.07, "Ta": 0.02}, "threshold_shift_V": -0.639, "largest_force_left_eV_per_angstrom": 0.051, "dopants": {"Ba": {"effective_coordination_number": 5.89, "oxygen_bond_angstrom": 2.74, "share_of_its_oxygens_on_Si": 0.42, "share_of_its_oxygens_on_Hf": 0.68}, "Ta": {"effective_coordination_number": 4.54, "oxygen_bond_angstrom": 1.917, "share_of_its_oxygens_on_Si": 0.0, "share_of_its_oxygens_on_Hf": 0.8}}, "Si_O_Si_bridges": 44, "oxygens_on_one_Si": 8, "O_O_bonds": 0}, "structure_from_the_learned_potentials": {"cell_angstrom": [10.5, 10.5, 30.0], "elements": "O O Si Si Si Si O Si O O O Si O O O O O O O O Si Si Si Si O O O O O O O Si O O O O O O Si O Si O O O Si Si Si Si O O Si Si Si O O O Si O O O O O O Si Si Si O O O O O O Hf O O O Hf O Hf O O Hf Hf O Hf O O O O Hf O Hf Hf O O O O O O O O O O O O O O O O Hf O O Hf Hf O Hf O O O O Hf Hf Hf O Hf Hf Hf Hf O O O O O O Hf O O O O Hf Hf O O Hf O O Ba O O Ba Ba Ba Ba O Ba O O O O O Ta Ta O", "tags": "0100001111100111010100100100001000100110110110111110111110110001001100001121112222212221222111221122212121111112122221121212122112112221121121211111111111111111111", "positions_angstrom": [[1.488, 1.186, 7.073], [3.652, 1.531, 9.87], [5.208, 3.607, 6.417], [2.001, 6.512, 8.638], [0.108, 1.765, 7.767], [2.524, 10.424, 6.847], [0.367, 4.766, 11.697], [5.954, 0.475, 12.254], [3.516, 3.507, 11.734], [4.343, 0.994, 12.2], [6.661, 1.944, 12.496], [10.142, 4.735, 8.067], [2.964, 9.984, 8.366], [1.696, 9.829, 10.412], [0.734, 10.298, 16.375], [5.781, 9.769, 13.329], [0.076, 7.246, 5.274], [7.205, 8.032, 10.455], [6.92, 10.474, 6.286], [6.574, 7.096, 12.868], [5.449, 0.636, 6.619], [6.545, 5.991, 6.559], [4.477, 4.83, 11.774], [3.738, 6.014, 6.282], [5.057, 3.62, 8.033], [6.51, 3.603, 10.071], [7.717, 6.801, 5.803], [5.443, 2.107, 5.94], [2.614, 6.814, 5.449], [1.752, 9.341, 5.915], [2.184, 7.199, 10.089], [5.653, 4.68, 9.097], [9.348, 0.839, 7.258], [1.266, 7.563, 7.642], [5.069, 9.369, 9.819], [9.539, 5.99, 7.247], [3.376, 6.123, 7.867], [3.383, 8.591, 12.041], [9.437, 4.765, 11.056], [9.103, 8.836, 6.388], [10.448, 0.584, 15.172], [0.327, 1.518, 9.384], [10.342, 3.314, 7.287], [10.02, 0.058, 11.477], [6.921, 3.321, 11.628], [9.23, 7.217, 6.203], [3.31, 1.959, 11.385], [7.754, 7.414, 11.834], [4.689, 5.347, 10.237], [9.269, 4.501, 9.431], [0.799, 0.658, 10.671], [4.172, 0.146, 9.245], [2.077, 8.423, 11.143], [8.476, 3.638, 11.807], [8.669, 6.172, 11.437], [0.753, 8.206, 12.14], [10.097, 9.315, 12.528], [7.96, 9.428, 8.483], [1.763, 1.55, 11.674], [6.857, 0.102, 10.915], [6.523, 4.466, 5.991], [3.907, 4.44, 5.854], [3.986, 0.092, 6.1], [6.774, 9.42, 9.767], [1.427, 7.761, 6.025], [8.323, 10.082, 7.056], [5.907, 4.352, 12.444], [3.848, 5.927, 12.752], [5.176, 6.732, 6.092], [1.083, 5.178, 8.678], [6.45, 5.825, 8.209], [5.37, 0.556, 8.239], [7.691, 9.644, 19.999], [7.934, 6.212, 18.523], [7.457, 4.293, 22.904], [4.522, 6.82, 18.163], [0.713, 7.671, 20.718], [0.26, 7.056, 18.9], [7.458, 8.074, 24.283], [0.462, 6.827, 22.702], [3.957, 4.299, 22.914], [5.708, 5.41, 23.187], [3.956, 8.077, 24.289], [9.213, 5.576, 21.07], [5.708, 0.165, 23.196], [0.457, 4.298, 22.913], [9.207, 1.528, 24.676], [8.649, 9.605, 18.175], [2.206, 1.533, 24.683], [3.957, 2.829, 24.307], [5.708, 1.53, 24.674], [0.165, 4.373, 20.199], [7.495, 6.626, 20.526], [6.21, 8.239, 19.942], [2.208, 9.225, 24.72], [2.207, 3.977, 24.727], [8.886, 0.773, 15.55], [9.287, 2.933, 20.634], [9.204, 3.973, 24.725], [0.46, 9.552, 22.904], [3.95, 1.58, 22.72], [3.091, 8.043, 14.67], [2.206, 6.783, 24.667], [2.57, 8.446, 17.592], [7.456, 1.575, 22.718], [8.992, 0.407, 21.074], [9.996, 7.643, 16.55], [5.889, 0.266, 21.118], [0.592, 9.602, 19.686], [4.676, 7.706, 13.4], [5.952, 5.569, 21.081], [3.945, 6.828, 22.703], [0.582, 8.896, 17.801], [0.459, 8.075, 24.288], [5.709, 9.221, 24.715], [2.207, 0.171, 23.201], [7.457, 9.548, 22.897], [1.636, 5.59, 20.929], [4.435, 10.405, 18.878], [3.956, 9.552, 22.904], [7.402, 2.207, 20.836], [0.457, 2.828, 24.308], [8.374, 1.012, 17.507], [9.208, 6.778, 24.655], [3.548, 6.995, 16.376], [9.207, 5.409, 23.187], [2.207, 5.415, 23.192], [4.198, 1.286, 20.499], [5.555, 2.86, 20.815], [5.71, 3.975, 24.726], [2.592, 5.354, 16.12], [2.315, 0.578, 21.038], [5.706, 6.781, 24.654], [0.459, 1.58, 22.721], [7.457, 2.826, 24.304], [2.67, 8.04, 20.456], [8.895, 8.204, 20.686], [9.206, 9.218, 24.713], [1.447, 2.858, 19.957], [0.372, 1.15, 20.345], [9.209, 0.165, 23.196], [10.084, 1.455, 18.424], [7.456, 6.822, 22.7], [4.127, 8.438, 19.245], [7.199, 1.118, 19.176], [4.114, 2.364, 18.726], [1.175, 5.731, 13.761], [0.854, 1.846, 14.844], [5.316, 6.944, 15.267], [2.909, 0.088, 14.36], [6.516, 4.45, 15.284], [3.953, 4.812, 19.886], [1.796, 2.853, 17.131], [4.094, 1.552, 16.071], [7.589, 8.666, 15.43], [8.784, 5.322, 15.913], [10.439, 4.549, 18.193], [10.486, 9.929, 13.964], [6.386, 10.37, 16.877], [6.725, 2.488, 17.051], [5.268, 1.294, 17.448], [9.453, 6.031, 17.483], [8.696, 8.525, 12.651]]}, "structure_after_r2SCAN": {"cell_angstrom": [10.5, 10.5, 30.0], "elements": "O O Si Si Si Si O Si O O O Si O O O O O O O O Si Si Si Si O O O O O O O Si O O O O O O Si O Si O O O Si Si Si Si O O Si Si Si O O O Si O O O O O O Si Si Si O O O O O O Hf O O O Hf O Hf O O Hf Hf O Hf O O O O Hf O Hf Hf O O O O O O O O O O O O O O O O Hf O O Hf Hf O Hf O O O O Hf Hf Hf O Hf Hf Hf Hf O O O O O O Hf O O O O Hf Hf O O Hf O O Ba O O Ba Ba Ba Ba O Ba O O O O O Ta Ta O", "tags": "0100001111100111010100100100001000100110110110111110111110110001001100001121112222212221222111221122212121111112122221121212122112112221121121211111111111111111111", "positions_angstrom": [[1.488, 1.186, 7.073], [3.651, 1.549, 9.832], [5.208, 3.607, 6.417], [2.001, 6.512, 8.638], [0.108, 1.765, 7.767], [2.524, 10.424, 6.847], [0.424, 4.799, 11.641], [5.987, 0.581, 12.18], [3.482, 3.584, 11.67], [4.391, 1.124, 12.157], [6.747, 2.004, 12.465], [10.142, 4.735, 8.067], [2.964, 9.984, 8.366], [1.643, 9.868, 10.338], [0.824, 10.859, 16.192], [5.82, 9.84, 13.212], [0.076, 7.246, 5.274], [7.248, 8.137, 10.528], [6.92, 10.474, 6.286], [6.656, 7.108, 12.893], [5.449, 0.636, 6.619], [6.545, 5.991, 6.559], [4.458, 4.895, 11.748], [3.738, 6.014, 6.282], [5.057, 3.62, 8.033], [6.535, 3.624, 10.05], [7.717, 6.801, 5.803], [5.443, 2.107, 5.94], [2.614, 6.814, 5.449], [1.752, 9.341, 5.915], [2.14, 7.226, 10.08], [5.653, 4.68, 9.097], [9.348, 0.839, 7.258], [1.266, 7.563, 7.642], [5.086, 9.372, 9.808], [9.539, 5.99, 7.247], [3.376, 6.123, 7.867], [3.414, 8.692, 11.902], [9.479, 4.856, 11.048], [9.103, 8.836, 6.388], [10.494, 1.014, 14.928], [0.325, 1.587, 9.373], [10.342, 3.314, 7.287], [9.987, 0.119, 11.406], [6.944, 3.39, 11.614], [9.23, 7.217, 6.203], [3.312, 2.029, 11.334], [7.834, 7.504, 11.884], [4.696, 5.383, 10.205], [9.262, 4.55, 9.433], [0.79, 0.71, 10.645], [4.172, 0.146, 9.245], [2.061, 8.491, 11.097], [8.466, 3.808, 11.84], [8.8, 6.313, 11.437], [0.774, 8.318, 12.146], [10.133, 9.446, 12.528], [7.96, 9.428, 8.483], [1.781, 1.576, 11.637], [6.848, 0.228, 10.812], [6.523, 4.466, 5.991], [3.907, 4.44, 5.854], [3.986, 0.092, 6.1], [6.785, 9.467, 9.761], [1.427, 7.761, 6.025], [8.323, 10.082, 7.056], [5.881, 4.384, 12.401], [3.886, 6.035, 12.706], [5.176, 6.732, 6.092], [1.083, 5.178, 8.678], [6.45, 5.825, 8.209], [5.37, 0.556, 8.239], [7.717, 10.19, 19.751], [8.016, 6.754, 18.196], [7.496, 4.854, 22.641], [4.541, 7.29, 18.024], [0.728, 8.214, 20.486], [0.337, 7.595, 18.646], [7.497, 8.634, 24.02], [0.501, 7.388, 22.438], [3.997, 4.859, 22.65], [5.747, 5.97, 22.924], [3.995, 8.637, 24.026], [9.274, 6.148, 20.793], [5.747, 0.726, 22.932], [0.497, 4.858, 22.65], [9.246, 2.089, 24.412], [8.699, 10.127, 17.914], [2.246, 2.093, 24.42], [3.996, 3.389, 24.044], [5.747, 2.091, 24.41], [0.237, 4.886, 20.016], [7.541, 7.168, 20.242], [6.26, 8.778, 19.669], [2.247, 9.786, 24.457], [2.246, 4.538, 24.463], [8.93, 1.17, 15.3], [9.34, 3.468, 20.414], [9.243, 4.534, 24.462], [0.499, 10.112, 22.64], [3.989, 2.14, 22.457], [3.132, 8.29, 14.5], [2.245, 7.343, 24.403], [2.636, 8.958, 17.343], [7.495, 2.136, 22.455], [9.01, 0.961, 20.814], [10.085, 8.179, 16.314], [5.955, 0.814, 20.847], [0.608, 10.153, 19.452], [4.714, 7.864, 13.292], [6.017, 6.104, 20.804], [3.985, 7.388, 22.44], [0.625, 9.428, 17.581], [0.498, 8.636, 24.025], [5.749, 9.782, 24.452], [2.247, 0.732, 22.938], [7.497, 10.108, 22.634], [1.693, 6.137, 20.695], [4.475, 10.934, 18.635], [3.995, 10.113, 22.64], [7.448, 2.745, 20.573], [0.496, 3.389, 24.044], [8.43, 1.526, 17.246], [9.248, 7.339, 24.392], [3.548, 7.348, 16.259], [9.247, 5.969, 22.924], [2.246, 5.976, 22.929], [4.242, 1.818, 20.242], [5.602, 3.388, 20.554], [5.75, 4.535, 24.463], [2.542, 5.731, 16.071], [2.355, 1.115, 20.782], [5.745, 7.342, 24.39], [0.498, 2.141, 22.457], [7.496, 3.387, 24.04], [2.684, 8.61, 20.216], [8.93, 8.754, 20.422], [9.245, 9.779, 24.45], [1.512, 3.373, 19.722], [0.406, 1.682, 20.113], [9.248, 0.726, 22.933], [10.115, 1.994, 18.17], [7.495, 7.382, 22.436], [4.139, 8.967, 19.006], [7.248, 1.66, 18.896], [4.178, 2.886, 18.457], [1.11, 5.856, 13.734], [0.865, 2.275, 14.531], [5.324, 7.214, 15.188], [2.953, 0.332, 14.367], [6.771, 4.943, 14.991], [3.984, 5.311, 19.667], [1.818, 3.257, 16.947], [4.128, 2.035, 15.831], [7.581, 9.028, 15.439], [9.097, 5.772, 15.637], [10.532, 5.066, 18.025], [10.578, 10.211, 13.869], [6.376, 10.84, 16.663], [6.803, 2.971, 16.732], [5.321, 1.818, 17.196], [9.601, 6.543, 17.258], [8.744, 8.637, 12.714]]}, "run_times": ["melt and quench of 2 cells with the learned potential PET-MAD, 64 runs (163 atoms): 2,052 to 5,131 s each on 4 vCPUs (AMD EPYC, Intel Xeon).", "r²SCAN relaxation, 128 runs (163 atoms): 124 to 1,197 s each on 16 vCPUs (AMD EPYC, Intel Xeon).", "HSE06 single point, 4 runs (163 atoms): 412 to 1,347 s each on 16 vCPUs (AMD EPYC, Intel Xeon)."]}